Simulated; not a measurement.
{"formula": "Hf3AsP2", "space_group": "P6_3/mmc", "property": "orbital make-up of the electronic states", "method": {"name": "r²SCAN, with Löwdin's projections of the states", "program": "our DFT code", "known_error": "In our tests on 61 crystals, our DFT code and VASP agreed within 0.05 eV on a centre and 1 point on a share nine times in ten, but another choice of orbitals often changes a share by 10 to 60% of itself, and typically moves a centre by 0.1 eV, or by 0.3 for an early metal's d and 0.7 for a metal's p."}, "notes": ["Our DFT code projects the states on free atoms' orbitals, made orthogonal by Löwdin's method, and our own script averages over energy, so counts and shares are approximate.", "A shell's centre is the mean energy of the middle 80% of its filled states, over all its element's atoms, and its marks are the means around their 10% and 90% points. Its count includes its share of the bonds, so a formally empty shell has one too.", "Energies are from the Fermi level, and states are counted down to −17 eV. A shell may have gaps between its marks, so its centre is a mean and needn't be a level. Weight in a distant band can pull a mark far out, and the centre too.", "Densities of states are of both spins, and are converged to about 5%, except beside narrow peaks and in dips. Those at the Fermi level are averaged over about 0.1 eV, so beside a steep edge they take in its tail.", "The rest of the states lies in shells that aren't named, such as most elements' outer s, or in no orbital, as between the atoms. Most metals' empty p shells aren't projected on, so their neighbours' counts and shares take in part of that weight.", "These states are calculated without spin–orbit coupling, which would split Hf 5d."], "structure": {"cell": {"a": 3.728, "c": 18.386}, "sites": [["Hf", "2a", 0, 0, 0], ["Hf", "4f", "1/3", "2/3", 0.1575], ["As", "2b", 0, 0, 0.25], ["P", "4f", "1/3", "2/3", 0.5807]], "relaxed_in": "r²SCAN", "starting_structure": "a calculated one from the Alexandria database"}, "values": {"filled_shells": {"Hf 5d": {"electrons_per_atom": 3.1, "centre_eV": null, "lower_mark_eV": null, "upper_mark_eV": -0.6}, "As 4s": {"electrons_per_atom": 1.5, "centre_eV": -11.94, "lower_mark_eV": -13.0, "upper_mark_eV": -10.0}, "As 4p": {"electrons_per_atom": 3.8, "centre_eV": -3.93, "lower_mark_eV": -6.0, "upper_mark_eV": -2.2}, "P 3p": {"electrons_per_atom": 3.8, "centre_eV": -4.7, "lower_mark_eV": -6.5, "upper_mark_eV": -3.0}}, "states_at_the_fermi_level_per_eV_per_atom": 0.4, "mean_states_per_eV_per_atom_in_ranges_from_the_fermi_level": {"−1.5 to 0 eV": 0.27, "−0.3 to 0 eV": 0.39, "0 to 0.3 eV": 0.51, "0 to 1.5 eV": 0.53}, "shares_at_the_fermi_level_percent": {"Hf 5d": 77, "P 3p": 11, "As 4p": 5, "the rest": 7}, "states_at_the_fermi_level_per_eV_per_atom_of_its_element": {"Hf 5d": 0.61, "As 4s": 0.008, "As 4p": 0.11, "P 3p": 0.13}}, "ground_state": {"method": "r²SCAN", "program": "our DFT code", "energy_above_hull_meV_per_atom": 53, "magnetic_order": "none"}, "notes_on_the_results": {"notes": ["Part of Hf 5d lies far down, among the s bands, which pull its lower mark down to −9.7 eV, and can pull its centre too, which comes out at −3.91 eV, so neither is given as a value.", "Within 1.5 eV of the Fermi level the density of states, per eV and atom and averaged over about 0.1 eV, is highest (0.79) at the upper end of that range. Within 1.5 eV of the Fermi level it is lowest (0.18) at −0.65 eV."]}, "run_times": {"this_property": ["Our DFT code, r²SCAN single point with density of states (12 atoms, 363 k-points, 1,600-point k-mesh for the density of states): 56 s on 16 vCPUs (Intel Xeon)."]}}